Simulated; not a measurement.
{"material": "YCu₅ on SiGe(110)", "family": "metallic compounds on silicon and germanium", "design": {"semiconductor": "SiGe", "face": "(110)", "contact": "YCu5"}, "name": "YCu₅ on SiGe(110)", "semiconductor": "SiGe", "semiconductor_face": "(110)", "contact": "YCu5", "contact_structure": "relaxed from COD 2106139", "contact_space_group": "P6/mmm", "spin": "none, so any magnetic order is left out", "terminating_element": null, "segregated_element": null, "method": "Periodic cells of alternating semiconductor and contact, each with two interfaces and its own orientation of the contact, which takes the strain. The learned potential PET-MAD chose each cell's endings and arrangement. Our DFT code then relaxed all but the semiconductor's middle in r²SCAN (PAW, 480 eV). A barrier joins r²SCAN's Fermi level to the bulk's HSE06 band edges through the electrostatic potential in that middle, with spin–orbit coupling in the valence edge. It and the interface energy are means of the cell's two interfaces. The interface energy is against the bulk semiconductor and the strained contact, whose strain energy is the learned potential's, at the chemical potentials given, which are in the middle of any range that is left free, and against the pure element for any added atoms. That with no reservoir has each cell at the potentials that favour it least, of those that the two crystals allow. A relaxation has settled once its forces are under 0.12 eV/Å and the next step promises under 0.03 eV, or once they are under 0.35 eV/Å and two steps have gained under 0.03 eV.", "check_against_measurements": {"summary": "This method failed its comparison with measurements on such contacts. Against published barriers of 12 compound contacts on Si and Ge, half of them sputtered nitrides and most with one reading, it was 0.30 eV off (root mean square). The difference between two contacts was 0.36 eV off, which is worse than the 0.26 eV of predicting none, and had the right sign in only 7 of 18 pairs that differ by 0.2 eV or more. Three of the nitrides, including the worst miss, had an amorphous layer at the interface, which the calculation lacks, but it fails without them too. SiGe and interface energies are unchecked. So these values are this method's, and aren't known to be a real contact's.", "properties": {}}, "notes": ["every interface is clean and at 0 K; the search lets the outer 3 to 4 Å of each crystal mix, which for a reactive metal can take up most or all of the contact, as that may be only 11 Å thick", "the search is short and can miss the lowest arrangement, and the barriers have no image lowering or band bending", "the k-mesh is shifted to leave out the zone's centre, so states at a band's very edge aren't sampled; a negative barrier means that the Fermi level lies in the band, and its size is rough", "VASP supplied the band edges' small steps from the k-mesh to the true extrema, and the spin–orbit shift", "SiGe is an ordered crystal, which stands for the alloy with equal parts"], "caution": "Some of these results are doubtful; see the notes after them.", "electron_barrier_eV": 0.49, "hole_barrier_eV": 0.54, "hse06_band_gap_eV": 1.03, "interface_energy_J_per_m2": 0.23, "interface_energy_with_no_reservoir_J_per_m2": 0.51, "values_are": "means over the cells", "cells_without_a_result": 0, "barrier_standard_error_eV": 0.08, "barrier_standard_error_is": "from the 0.14 eV by which such a contact's cells usually scatter", "chemical_potentials_against_the_elements_eV": {"Si": 0.01, "Ge": 0.01, "Y": -0.63, "Cu": -0.11}, "cells": [{"contact_face": "(20-21)", "contact_strains_percent": [2.1, -7.0], "area_angstrom2": 87.0, "formula": "Cu61Ge50Si51Y17", "electron_barrier_eV": 0.34, "hole_barrier_eV": 0.7, "interface_energy_J_per_m2": 0.13, "k_mesh": [4, 4, 1], "largest_force_eV_per_angstrom": 0.064, "relaxation_settled": true, "thickest_mixed_layer_angstrom": 3.1, "contact_atoms": 78, "contact_atoms_over_3.6_angstrom_from_the_semiconductors": 40, "structure_from_the_learned_potential": {"lattice_angstrom": [[7.841, 5.545, 0.0], [-7.841, 5.545, 0.0], [-0.954, -4.443, 37.521]], "species": ["Cu", "Cu", "Cu", "Cu", "Cu", "Cu", "Cu", "Cu", "Cu", "Cu", "Y", "Y", "Cu", "Cu", "Cu", "Cu", "Cu", "Cu", "Cu", "Cu", "Cu", "Cu", "Y", "Y", "Ge", "Si", "Si", "Cu", "Ge", "Si", "Ge", "Si", "Y", "Ge", "Si", "Ge", "Si", "Si", "Ge", "Ge", "Si", "Si", "Ge", "Si", "Si", "Ge", "Ge", "Si", "Ge", "Si", "Si", "Si", "Si", "Ge", "Ge", "Ge", "Ge", "Si", "Si", "Si", "Si", "Ge", "Ge", "Ge", "Ge", "Si", "Si", "Si", "Si", "Ge", "Ge", "Ge", "Ge", "Si", "Si", "Si", "Si", "Ge", "Ge", "Ge", "Ge", "Si", "Si", "Si", "Si", "Ge", "Ge", "Ge", "Ge", "Si", "Si", "Si", "Si", "Ge", "Ge", "Ge", "Ge", "Si", "Si", "Si", "Si", "Ge", "Ge", "Ge", "Ge", "Si", "Ge", "Ge", "Ge", "Si", "Si", "Ge", "Si", "Ge", "Si", "Si", "Si", "Ge", "Ge", "Si", "Ge", "Y", "Y", "Cu", "Ge", "Cu", "Si", "Ge", "Si", "Y", "Y", "Cu", "Cu", "Cu", "Si", "Cu", "Ge", "Cu", "Cu", "Cu", "Cu", "Y", "Cu", "Y", "Cu", "Cu", "Cu", "Cu", "Cu", "Cu", "Cu", "Cu", "Cu", "Y", "Y", "Cu", "Cu", "Cu", "Cu", "Cu", "Cu", "Cu", "Cu", "Cu", "Cu", "Y", "Y", "Cu", "Cu", "Cu", "Cu", "Cu", "Cu", "Cu", "Cu", "Cu", "Cu", "Y", "Y"], "cartesian_positions_angstrom": [[2.406, 7.573, -16.252], [6.374, 4.693, -16.138], [-6.956, 5.676, -15.893], [-1.118, 1.47, -15.812], [-3.1, 2.823, -15.774], [0.782, 5.682, -15.832], [-5.02, 4.284, -15.722], [-3.072, 8.444, -15.766], [-4.682, 6.639, -15.414], [-0.8, 3.771, -15.325], [3.824, 5.526, -15.098], [0.116, 8.316, -14.701], [0.816, 1.911, -14.29], [-3.117, 4.549, -14.106], [7.263, 5.44, -13.969], [1.188, 4.252, -13.959], [-2.853, 7.0, -13.807], [3.098, 8.196, -13.782], [-0.799, 5.691, -13.739], [3.128, 2.944, -13.668], [-2.372, 9.437, -13.328], [1.576, 6.372, -13.089], [-5.544, 5.554, -12.86], [-1.658, 2.294, -12.789], [3.836, 5.468, -12.336], [-1.34, 7.536, -12.164], [1.315, 2.578, -12.06], [-2.494, 5.353, -11.904], [-0.305, 9.839, -11.87], [1.675, 8.314, -11.822], [0.004, 4.561, -11.732], [-3.898, 3.549, -11.579], [-3.84, 8.478, -10.867], [-1.93, 1.64, -9.935], [-3.922, 5.369, -9.934], [-6.023, 6.787, -9.879], [3.95, 5.822, -9.91], [7.639, 5.504, -9.79], [-1.792, 6.771, -9.771], [1.939, 7.097, -9.732], [0.184, 5.516, -9.61], [1.985, 2.689, -7.905], [3.893, 4.2, -7.97], [-1.984, 8.322, -7.884], [-1.952, 2.773, -7.847], [-0.027, 9.701, -7.825], [-3.892, 4.185, -7.814], [1.969, 8.399, -7.774], [0.043, 4.079, -7.75], [-3.905, 5.556, -5.868], [-0.017, 0.01, -5.88], [0.017, 5.55, -5.864], [3.917, 5.526, -5.923], [1.973, 6.935, -5.876], [-1.961, 6.94, -5.896], [5.867, 6.934, -5.89], [-5.864, 6.914, -5.886], [-1.96, 8.317, -3.921], [1.96, 2.772, -3.921], [1.96, 8.317, -3.921], [-1.96, 2.772, -3.921], [-3.921, 4.158, -3.921], [0.0, 9.703, -3.921], [0.0, 4.158, -3.921], [3.921, 4.158, -3.921], [0.0, 0.0, -1.96], [3.921, 5.545, -1.96], [-3.921, 5.545, -1.96], [0.0, 5.545, -1.96], [-1.96, 6.931, -1.96], [-5.881, 6.931, -1.96], [1.96, 6.931, -1.96], [5.881, 6.931, -1.96], [1.96, 2.772, 0.0], [-1.96, 2.772, 0.0], [-1.96, 8.317, 0.0], [1.96, 8.317, 0.0], [0.0, 9.703, 0.0], [3.921, 4.158, 0.0], [-3.921, 4.158, 0.0], [0.0, 4.158, 0.0], [3.921, 5.545, 1.96], [0.0, 5.545, 1.96], [-7.841, 5.545, 1.96], [-3.921, 5.545, 1.96], [-5.881, 6.931, 1.96], [5.881, 6.931, 1.96], [-1.96, 6.931, 1.96], [1.96, 6.931, 1.96], [-1.96, 2.772, 3.921], [1.96, 8.317, 3.921], [1.96, 2.772, 3.921], [-1.96, 8.317, 3.921], [3.921, 4.158, 3.921], [0.0, 4.158, 3.921], [0.0, 9.703, 3.921], [-3.921, 4.158, 3.921], [0.015, 5.55, 5.89], [-3.95, 5.555, 5.884], [3.916, 5.526, 5.894], [0.005, -0.007, 5.88], [5.869, 6.912, 5.84], [1.97, 6.95, 5.941], [-5.894, 6.924, 5.859], [-1.956, 6.916, 5.896], [-2.008, 2.857, 7.695], [3.922, 4.062, 7.801], [0.019, 4.124, 7.816], [-0.003, 9.706, 7.863], [1.964, 2.706, 7.839], [-1.926, 8.283, 7.872], [-3.956, 4.22, 7.891], [1.956, 8.268, 8.015], [5.676, 7.031, 9.569], [3.956, 5.417, 9.752], [7.618, 5.686, 9.734], [-3.803, 5.633, 9.894], [-1.781, 6.943, 9.881], [1.981, 1.529, 9.918], [-0.03, 5.213, 9.952], [1.934, 6.68, 10.012], [1.746, 9.659, 10.813], [-0.251, 2.436, 11.542], [4.699, 7.499, 11.684], [4.374, 4.332, 11.842], [6.953, 5.005, 11.935], [-1.577, 8.298, 11.936], [-2.994, 4.387, 11.98], [2.338, 7.5, 12.48], [-4.464, 7.101, 12.681], [-0.13, 5.545, 12.826], [0.328, 8.64, 13.324], [3.956, 6.042, 13.512], [-5.28, 4.236, 13.611], [-7.174, 5.67, 13.637], [-1.438, 1.305, 13.839], [2.392, 4.24, 13.854], [-3.434, 2.793, 13.96], [-1.724, 7.247, 14.022], [0.865, 2.442, 14.149], [-2.981, 5.172, 14.236], [5.748, 4.287, 14.718], [-1.342, 3.356, 15.112], [1.867, 7.106, 15.24], [-5.371, 5.977, 15.364], [0.8, 9.779, 15.696], [2.816, 2.747, 15.786], [-1.084, 5.596, 15.836], [4.894, 6.96, 15.882], [0.874, 4.213, 15.9], [-3.098, 6.906, 15.921], [-0.715, 7.886, 16.202], [3.355, 5.023, 16.155], [0.031, 1.401, 16.705], [-3.75, 4.154, 16.806], [-3.086, 8.756, 17.407], [0.734, 5.976, 17.563], [-0.745, 9.688, 17.775], [3.175, 6.859, 17.837], [-4.711, 6.888, 17.761], [-0.805, 4.084, 17.768], [5.126, 5.484, 17.801], [1.198, 8.294, 17.817], [-6.236, 5.035, 18.036], [-2.35, 2.214, 18.228], [2.348, 4.072, 18.693], [-1.605, 6.857, 18.792], [6.986, 5.952, 19.363], [3.108, 8.682, 19.422], [1.494, 1.278, 19.69], [-2.405, 4.046, 19.764], [5.448, 4.079, 19.781], [1.569, 6.816, 19.783], [-0.449, 2.682, 19.752], [-4.36, 5.436, 19.723], [-3.96, 7.757, 20.031], [-0.033, 4.954, 20.104], [4.618, 6.799, 20.877], [0.662, 9.594, 20.676]]}, "structure_relaxed_in_r2scan": {"lattice_angstrom": [[7.841, 5.545, 0.0], [-7.841, 5.545, 0.0], [-0.936, -4.466, 37.508]], "species": ["Cu", "Cu", "Cu", "Cu", "Cu", "Cu", "Cu", "Cu", "Cu", "Cu", "Y", "Y", "Cu", "Cu", "Cu", "Cu", "Cu", "Cu", "Cu", "Cu", "Cu", "Cu", "Y", "Y", "Ge", "Si", "Si", "Cu", "Ge", "Si", "Ge", "Si", "Y", "Ge", "Si", "Ge", "Si", "Si", "Ge", "Ge", "Si", "Si", "Ge", "Si", "Si", "Ge", "Ge", "Si", "Ge", "Si", "Si", "Si", "Si", "Ge", "Ge", "Ge", "Ge", "Si", "Si", "Si", "Si", "Ge", "Ge", "Ge", "Ge", "Si", "Si", "Si", "Si", "Ge", "Ge", "Ge", "Ge", "Si", "Si", "Si", "Si", "Ge", "Ge", "Ge", "Ge", "Si", "Si", "Si", "Si", "Ge", "Ge", "Ge", "Ge", "Si", "Si", "Si", "Si", "Ge", "Ge", "Ge", "Ge", "Si", "Si", "Si", "Si", "Ge", "Ge", "Ge", "Ge", "Si", "Ge", "Ge", "Ge", "Si", "Si", "Ge", "Si", "Ge", "Si", "Si", "Si", "Ge", "Ge", "Si", "Ge", "Y", "Y", "Cu", "Ge", "Cu", "Si", "Ge", "Si", "Y", "Y", "Cu", "Cu", "Cu", "Si", "Cu", "Ge", "Cu", "Cu", "Cu", "Cu", "Y", "Cu", "Y", "Cu", "Cu", "Cu", "Cu", "Cu", "Cu", "Cu", "Cu", "Cu", "Y", "Y", "Cu", "Cu", "Cu", "Cu", "Cu", "Cu", "Cu", "Cu", "Cu", "Cu", "Y", "Y", "Cu", "Cu", "Cu", "Cu", "Cu", "Cu", "Cu", "Cu", "Cu", "Cu", "Y", "Y"], "cartesian_positions_angstrom": [[2.409, 7.568, -16.22], [6.376, 4.702, -16.136], [-6.969, 5.686, -15.877], [-1.142, 1.479, -15.795], [-3.117, 2.833, -15.766], [0.784, 5.707, -15.816], [-5.037, 4.294, -15.733], [-3.075, 8.453, -15.736], [-4.684, 6.642, -15.406], [-0.803, 3.795, -15.319], [3.865, 5.53, -15.076], [0.094, 8.322, -14.74], [0.784, 1.928, -14.261], [-3.137, 4.583, -14.137], [7.212, 5.463, -13.948], [1.199, 4.269, -13.97], [-2.865, 6.994, -13.766], [3.082, 8.25, -13.779], [-0.782, 5.72, -13.715], [3.119, 2.946, -13.645], [-2.374, 9.421, -13.279], [1.611, 6.389, -13.109], [-5.562, 5.545, -12.89], [-1.715, 2.325, -12.788], [3.808, 5.426, -12.309], [-1.333, 7.547, -12.141], [1.323, 2.568, -12.058], [-2.494, 5.315, -11.91], [-0.307, 9.83, -11.853], [1.645, 8.318, -11.815], [0.004, 4.523, -11.723], [-3.917, 3.536, -11.518], [-3.849, 8.421, -10.826], [-1.909, 1.6, -9.955], [-3.944, 5.382, -9.947], [-6.048, 6.801, -9.864], [3.953, 5.796, -9.888], [7.645, 5.483, -9.752], [-1.782, 6.773, -9.758], [1.953, 7.098, -9.733], [0.197, 5.519, -9.616], [1.977, 2.694, -7.881], [3.896, 4.195, -7.956], [-1.97, 8.318, -7.863], [-1.954, 2.769, -7.878], [-0.009, 9.687, -7.802], [-3.889, 4.199, -7.829], [1.982, 8.392, -7.767], [0.037, 4.085, -7.759], [-3.905, 5.551, -5.866], [-0.017, 0.014, -5.875], [0.019, 5.547, -5.868], [3.925, 5.539, -5.91], [1.975, 6.932, -5.874], [-1.963, 6.93, -5.886], [5.873, 6.949, -5.902], [-5.863, 6.912, -5.877], [-1.96, 8.317, -3.921], [1.96, 2.772, -3.921], [1.96, 8.317, -3.921], [-1.96, 2.772, -3.921], [-3.921, 4.158, -3.921], [0.0, 9.703, -3.921], [0.0, 4.158, -3.921], [3.921, 4.158, -3.921], [0.0, 0.0, -1.96], [3.921, 5.545, -1.96], [-3.921, 5.545, -1.96], [0.0, 5.545, -1.96], [-1.96, 6.931, -1.96], [-5.881, 6.931, -1.96], [1.96, 6.931, -1.96], [5.881, 6.931, -1.96], [1.96, 2.772, 0.0], [-1.96, 2.772, 0.0], [-1.96, 8.317, 0.0], [1.96, 8.317, 0.0], [0.0, 9.703, 0.0], [3.921, 4.158, 0.0], [-3.921, 4.158, 0.0], [0.0, 4.158, 0.0], [3.921, 5.545, 1.96], [0.0, 5.545, 1.96], [-7.841, 5.545, 1.96], [-3.921, 5.545, 1.96], [-5.881, 6.931, 1.96], [5.881, 6.931, 1.96], [-1.96, 6.931, 1.96], [1.96, 6.931, 1.96], [-1.96, 2.772, 3.921], [1.96, 8.317, 3.921], [1.96, 2.772, 3.921], [-1.96, 8.317, 3.921], [3.921, 4.158, 3.921], [0.0, 4.158, 3.921], [0.0, 9.703, 3.921], [-3.921, 4.158, 3.921], [0.013, 5.543, 5.892], [-3.946, 5.558, 5.879], [3.921, 5.523, 5.89], [0.008, -0.007, 5.875], [5.872, 6.912, 5.842], [1.97, 6.937, 5.924], [-5.895, 6.923, 5.856], [-1.953, 6.918, 5.896], [-2.0, 2.836, 7.71], [3.911, 4.07, 7.8], [0.015, 4.121, 7.823], [0.002, 9.714, 7.857], [1.966, 2.699, 7.832], [-1.928, 8.3, 7.866], [-3.944, 4.21, 7.872], [1.963, 8.268, 7.978], [5.667, 7.01, 9.584], [3.925, 5.429, 9.739], [7.611, 5.671, 9.736], [-3.799, 5.614, 9.872], [-1.804, 6.964, 9.88], [1.986, 1.52, 9.908], [-0.037, 5.258, 9.935], [1.918, 6.712, 9.999], [1.75, 9.669, 10.808], [-0.251, 2.475, 11.486], [4.715, 7.554, 11.694], [4.365, 4.328, 11.818], [6.941, 5.001, 11.946], [-1.614, 8.306, 11.935], [-2.978, 4.417, 11.978], [2.353, 7.497, 12.449], [-4.445, 7.113, 12.682], [-0.103, 5.514, 12.842], [0.33, 8.639, 13.279], [3.942, 6.037, 13.486], [-5.281, 4.232, 13.612], [-7.195, 5.645, 13.645], [-1.423, 1.322, 13.802], [2.425, 4.212, 13.886], [-3.444, 2.787, 13.973], [-1.699, 7.252, 14.017], [0.853, 2.432, 14.127], [-2.982, 5.177, 14.237], [5.76, 4.32, 14.764], [-1.345, 3.342, 15.132], [1.831, 7.118, 15.223], [-5.382, 5.992, 15.348], [0.797, 9.8, 15.702], [2.814, 2.748, 15.8], [-1.083, 5.607, 15.815], [4.897, 6.957, 15.866], [0.875, 4.223, 15.9], [-3.099, 6.925, 15.912], [-0.721, 7.9, 16.211], [3.341, 5.044, 16.159], [0.046, 1.426, 16.769], [-3.775, 4.167, 16.794], [-3.083, 8.762, 17.414], [0.737, 5.98, 17.55], [-0.743, 9.688, 17.787], [3.174, 6.858, 17.826], [-4.703, 6.883, 17.766], [-0.816, 4.098, 17.755], [5.139, 5.499, 17.806], [1.21, 8.303, 17.8], [-6.245, 5.038, 18.07], [-2.36, 2.234, 18.212], [2.351, 4.079, 18.711], [-1.602, 6.858, 18.787], [7.001, 5.926, 19.393], [3.116, 8.676, 19.416], [1.504, 1.275, 19.699], [-2.396, 4.045, 19.757], [5.445, 4.078, 19.792], [1.564, 6.824, 19.769], [-0.439, 2.674, 19.734], [-4.347, 5.426, 19.72], [-3.965, 7.751, 20.029], [-0.031, 4.954, 20.094], [4.64, 6.81, 20.859], [0.679, 9.576, 20.711]]}}, {"contact_face": "(10-11)", "contact_strains_percent": [4.7, -6.3], "area_angstrom2": 87.0, "formula": "Cu69Ge52Si52Y18", "electron_barrier_eV": 0.59, "hole_barrier_eV": 0.45, "interface_energy_J_per_m2": 0.28, "rough_electron_barriers_at_the_semiconductors_upper_and_lower_faces_from_the_field_in_its_middle_eV": [0.48, 0.7], "k_mesh": [4, 4, 1], "largest_force_eV_per_angstrom": 0.058, "relaxation_settled": true, "thickest_mixed_layer_angstrom": 4.2, "contact_atoms": 87, "contact_atoms_over_3.6_angstrom_from_the_semiconductors": 48, "structure_from_the_learned_potential": {"lattice_angstrom": [[7.841, 5.545, 0.0], [-7.841, 5.545, 0.0], [-2.713, 1.188, 40.095]], "species": ["Cu", "Cu", "Cu", "Cu", "Cu", "Cu", "Cu", "Cu", "Cu", "Y", "Cu", "Cu", "Y", "Cu", "Cu", "Cu", "Y", "Cu", "Cu", "Cu", "Si", "Ge", "Y", "Si", "Si", "Si", "Cu", "Ge", "Si", "Ge", "Ge", "Ge", "Ge", "Ge", "Ge", "Si", "Si", "Si", "Si", "Si", "Si", "Si", "Ge", "Ge", "Ge", "Ge", "Si", "Si", "Si", "Si", "Ge", "Ge", "Ge", "Ge", "Si", "Si", "Si", "Si", "Ge", "Ge", "Ge", "Ge", "Si", "Si", "Si", "Si", "Ge", "Ge", "Ge", "Ge", "Si", "Si", "Si", "Si", "Ge", "Ge", "Ge", "Ge", "Si", "Si", "Si", "Si", "Ge", "Ge", "Ge", "Ge", "Si", "Si", "Si", "Si", "Ge", "Ge", "Ge", "Ge", "Si", "Si", "Si", "Si", "Ge", "Ge", "Ge", "Ge", "Ge", "Si", "Ge", "Ge", "Ge", "Si", "Si", "Si", "Si", "Si", "Ge", "Ge", "Si", "Ge", "Si", "Ge", "Y", "Cu", "Ge", "Ge", "Y", "Y", "Y", "Si", "Ge", "Ge", "Y", "Si", "Cu", "Cu", "Si", "Cu", "Cu", "Cu", "Cu", "Cu", "Cu", "Si", "Cu", "Cu", "Cu", "Cu", "Cu", "Cu", "Cu", "Y", "Cu", "Cu", "Cu", "Cu", "Y", "Cu", "Y", "Cu", "Cu", "Cu", "Cu", "Cu", "Cu", "Cu", "Cu", "Cu", "Y", "Y", "Y", "Cu", "Cu", "Cu", "Cu", "Cu", "Cu", "Cu", "Cu", "Cu", "Cu", "Cu", "Cu", "Cu", "Cu", "Cu", "Y", "Y", "Y", "Cu", "Cu", "Cu", "Cu", "Cu", "Cu"], "cartesian_positions_angstrom": [[3.945, 3.226, -16.29], [-1.231, 3.326, -16.177], [1.366, 8.892, -16.145], [1.396, 6.55, -15.709], [-1.161, 1.049, -15.67], [-3.892, 6.519, -15.615], [1.202, 4.278, -15.186], [-3.894, 4.214, -15.134], [-1.112, 9.871, -15.116], [3.953, 5.399, -14.553], [-2.434, 7.987, -14.45], [2.56, 2.515, -14.296], [-1.355, 5.299, -14.241], [-2.578, 2.425, -14.229], [2.654, 7.973, -14.156], [0.123, 7.96, -14.187], [-6.328, 5.383, -14.133], [0.018, 2.532, -13.96], [6.591, 6.129, -13.173], [1.303, 5.986, -13.123], [-2.073, 9.514, -12.774], [-3.946, 3.984, -12.434], [-3.678, 6.998, -12.128], [-1.791, 2.744, -12.028], [1.662, 8.152, -12.022], [1.649, 2.64, -12.012], [-0.876, 7.599, -12.015], [3.396, 4.49, -11.911], [0.052, 4.342, -11.813], [0.067, 10.02, -11.734], [5.87, 7.001, -9.92], [-1.844, 6.91, -9.858], [-5.892, 6.937, -9.854], [-3.894, 5.336, -9.881], [1.932, 7.011, -9.834], [3.877, 5.622, -9.853], [0.055, 5.496, -9.753], [7.814, 5.609, -9.691], [-1.96, 8.307, -7.901], [-1.951, 2.761, -7.88], [2.002, 2.776, -7.879], [1.925, 8.334, -7.841], [3.941, 4.193, -7.897], [-0.024, 9.718, -7.788], [0.028, 4.124, -7.808], [-3.925, 4.109, -7.788], [-3.91, 5.558, -5.876], [-0.001, 0.022, -5.854], [-0.003, 5.54, -5.878], [3.924, 5.535, -5.896], [1.959, 6.924, -5.889], [-1.954, 6.948, -5.905], [5.876, 6.935, -5.893], [-5.865, 6.941, -5.9], [-1.96, 8.317, -3.921], [1.96, 2.772, -3.921], [1.96, 8.317, -3.921], [-1.96, 2.772, -3.921], [-3.921, 4.158, -3.921], [0.0, 9.703, -3.921], [0.0, 4.158, -3.921], [3.921, 4.158, -3.921], [0.0, 0.0, -1.96], [3.921, 5.545, -1.96], [-3.921, 5.545, -1.96], [0.0, 5.545, -1.96], [-1.96, 6.931, -1.96], [-5.881, 6.931, -1.96], [1.96, 6.931, -1.96], [5.881, 6.931, -1.96], [1.96, 2.772, 0.0], [-1.96, 2.772, 0.0], [-1.96, 8.317, 0.0], [1.96, 8.317, 0.0], [0.0, 9.703, 0.0], [3.921, 4.158, 0.0], [-3.921, 4.158, 0.0], [0.0, 4.158, 0.0], [3.921, 5.545, 1.96], [0.0, 5.545, 1.96], [-7.841, 5.545, 1.96], [-3.921, 5.545, 1.96], [-5.881, 6.931, 1.96], [5.881, 6.931, 1.96], [-1.96, 6.931, 1.96], [1.96, 6.931, 1.96], [-1.96, 2.772, 3.921], [1.96, 8.317, 3.921], [1.96, 2.772, 3.921], [-1.96, 8.317, 3.921], [3.921, 4.158, 3.921], [0.0, 4.158, 3.921], [0.0, 9.703, 3.921], [-3.921, 4.158, 3.921], [0.0, 5.563, 5.867], [-3.911, 5.545, 5.88], [3.911, 5.54, 5.891], [-0.018, -0.016, 5.899], [5.884, 6.923, 5.882], [1.961, 6.921, 5.856], [-5.886, 6.925, 5.909], [-1.971, 6.943, 5.897], [-3.894, 4.104, 7.79], [1.939, 8.328, 7.784], [-0.053, 9.674, 7.85], [0.018, 4.195, 7.836], [3.931, 4.204, 7.898], [-1.904, 2.742, 7.859], [-2.003, 8.27, 7.906], [1.972, 2.747, 7.924], [4.032, 5.772, 9.817], [-0.204, 5.569, 9.844], [2.028, 7.225, 9.892], [-5.906, 6.692, 9.853], [-3.947, 5.193, 9.91], [-1.75, 1.427, 9.898], [0.005, 10.784, 9.988], [-2.128, 7.001, 9.96], [1.964, 4.074, 10.709], [1.84, 9.561, 10.954], [-0.812, 3.373, 11.411], [4.419, 4.497, 12.049], [-3.636, 2.922, 12.214], [0.052, 7.393, 12.151], [-3.904, 6.826, 12.318], [1.06, 1.939, 12.377], [-6.013, 4.546, 13.262], [-1.75, 5.057, 13.22], [6.734, 5.776, 13.37], [2.693, 5.789, 13.397], [2.364, 3.454, 13.738], [-0.192, 3.182, 13.939], [-2.384, 8.704, 14.023], [2.344, 7.913, 14.341], [-0.114, 8.899, 14.395], [1.573, 1.213, 14.613], [0.717, 5.515, 14.618], [-3.966, 5.163, 14.746], [-1.434, 6.793, 14.926], [4.371, 6.882, 14.888], [3.984, 4.567, 15.27], [-3.985, 7.649, 15.515], [-1.535, 4.446, 15.546], [1.508, 10.074, 15.621], [-1.403, 2.086, 15.793], [0.936, 7.796, 16.204], [2.529, 6.042, 16.658], [1.191, 3.226, 16.654], [0.006, 0.458, 16.88], [-2.738, 6.007, 16.958], [-5.249, 6.095, 16.992], [5.134, 5.995, 16.996], [-1.589, 8.828, 16.982], [-0.173, 5.951, 17.034], [-4.05, 3.235, 17.04], [1.169, 9.72, 17.976], [-1.423, 4.151, 17.952], [3.668, 4.236, 17.828], [1.29, 7.4, 18.51], [-1.34, 1.897, 18.393], [-3.961, 7.531, 18.408], [-3.952, 5.235, 19.018], [1.303, 5.084, 18.829], [6.552, 5.189, 18.968], [3.885, 6.154, 19.858], [-6.566, 6.214, 19.857], [-1.321, 6.167, 19.886], [-2.672, 3.374, 19.949], [2.59, 3.386, 19.93], [-0.03, 8.92, 19.965], [2.572, 8.941, 19.945], [-0.052, 3.382, 19.907], [-2.66, 8.95, 19.922], [1.299, 7.125, 20.943], [-1.341, 1.575, 20.887], [-3.966, 7.124, 20.894], [1.271, 4.836, 21.368], [6.498, 4.846, 21.437], [-3.984, 4.84, 21.454], [3.862, 8.082, 21.946], [1.272, 2.553, 21.932], [-1.329, 8.102, 21.936], [3.929, 3.562, 22.89], [1.266, 9.139, 22.887], [-1.378, 3.527, 22.906], [5.209, 6.315, 22.918], [-5.274, 6.324, 22.949], [-0.066, 6.258, 22.862], [2.606, 6.264, 22.91], [-0.046, 0.778, 22.935], [-2.678, 6.329, 22.886]]}, "structure_relaxed_in_r2scan": {"lattice_angstrom": [[7.841, 5.545, 0.0], [-7.841, 5.545, 0.0], [-2.741, 1.197, 40.073]], "species": ["Cu", "Cu", "Cu", "Cu", "Cu", "Cu", "Cu", "Cu", "Cu", "Y", "Cu", "Cu", "Y", "Cu", "Cu", "Cu", "Y", "Cu", "Cu", "Cu", "Si", "Ge", "Y", "Si", "Si", "Si", "Cu", "Ge", "Si", "Ge", "Ge", "Ge", "Ge", "Ge", "Ge", "Si", "Si", "Si", "Si", "Si", "Si", "Si", "Ge", "Ge", "Ge", "Ge", "Si", "Si", "Si", "Si", "Ge", "Ge", "Ge", "Ge", "Si", "Si", "Si", "Si", "Ge", "Ge", "Ge", "Ge", "Si", "Si", "Si", "Si", "Ge", "Ge", "Ge", "Ge", "Si", "Si", "Si", "Si", "Ge", "Ge", "Ge", "Ge", "Si", "Si", "Si", "Si", "Ge", "Ge", "Ge", "Ge", "Si", "Si", "Si", "Si", "Ge", "Ge", "Ge", "Ge", "Si", "Si", "Si", "Si", "Ge", "Ge", "Ge", "Ge", "Ge", "Si", "Ge", "Ge", "Ge", "Si", "Si", "Si", "Si", "Si", "Ge", "Ge", "Si", "Ge", "Si", "Ge", "Y", "Cu", "Ge", "Ge", "Y", "Y", "Y", "Si", "Ge", "Ge", "Y", "Si", "Cu", "Cu", "Si", "Cu", "Cu", "Cu", "Cu", "Cu", "Cu", "Si", "Cu", "Cu", "Cu", "Cu", "Cu", "Cu", "Cu", "Y", "Cu", "Cu", "Cu", "Cu", "Y", "Cu", "Y", "Cu", "Cu", "Cu", "Cu", "Cu", "Cu", "Cu", "Cu", "Cu", "Y", "Y", "Y", "Cu", "Cu", "Cu", "Cu", "Cu", "Cu", "Cu", "Cu", "Cu", "Cu", "Cu", "Cu", "Cu", "Cu", "Cu", "Y", "Y", "Y", "Cu", "Cu", "Cu", "Cu", "Cu", "Cu"], "cartesian_positions_angstrom": [[3.964, 3.244, -16.263], [-1.195, 3.346, -16.151], [1.383, 8.897, -16.122], [1.375, 6.555, -15.701], [-1.122, 1.068, -15.673], [-3.86, 6.538, -15.591], [1.219, 4.274, -15.184], [-3.892, 4.219, -15.101], [-1.125, 9.884, -15.105], [3.95, 5.443, -14.578], [-2.397, 7.989, -14.416], [2.592, 2.547, -14.259], [-1.316, 5.361, -14.27], [-2.556, 2.433, -14.232], [2.653, 7.97, -14.13], [0.149, 7.983, -14.162], [-6.341, 5.468, -14.192], [0.02, 2.554, -13.918], [6.562, 6.161, -13.16], [1.335, 5.957, -13.121], [-2.13, 9.58, -12.759], [-3.991, 3.964, -12.382], [-3.682, 6.986, -12.104], [-1.809, 2.753, -11.999], [1.636, 8.114, -11.975], [1.629, 2.625, -11.986], [-0.941, 7.69, -12.01], [3.344, 4.496, -11.931], [0.049, 4.347, -11.795], [0.083, 10.048, -11.778], [5.871, 6.982, -9.906], [-1.837, 6.887, -9.868], [-5.905, 6.925, -9.841], [-3.915, 5.346, -9.854], [1.924, 6.987, -9.804], [3.873, 5.597, -9.849], [0.05, 5.469, -9.719], [7.817, 5.58, -9.696], [-1.962, 8.29, -7.906], [-1.954, 2.748, -7.866], [2.001, 2.768, -7.869], [1.926, 8.329, -7.825], [3.941, 4.178, -7.892], [-0.028, 9.704, -7.789], [0.025, 4.104, -7.787], [-3.923, 4.1, -7.775], [-3.913, 5.556, -5.871], [-0.0, 0.012, -5.858], [-0.004, 5.539, -5.872], [3.926, 5.532, -5.897], [1.958, 6.918, -5.882], [-1.959, 6.942, -5.905], [5.876, 6.926, -5.887], [-5.867, 6.932, -5.896], [-1.96, 8.317, -3.921], [1.96, 2.772, -3.921], [1.96, 8.317, -3.921], [-1.96, 2.772, -3.921], [-3.921, 4.158, -3.921], [0.0, 9.703, -3.921], [0.0, 4.158, -3.921], [3.921, 4.158, -3.921], [0.0, 0.0, -1.96], [3.921, 5.545, -1.96], [-3.921, 5.545, -1.96], [0.0, 5.545, -1.96], [-1.96, 6.931, -1.96], [-5.881, 6.931, -1.96], [1.96, 6.931, -1.96], [5.881, 6.931, -1.96], [1.96, 2.772, 0.0], [-1.96, 2.772, 0.0], [-1.96, 8.317, 0.0], [1.96, 8.317, 0.0], [0.0, 9.703, 0.0], [3.921, 4.158, 0.0], [-3.921, 4.158, 0.0], [0.0, 4.158, 0.0], [3.921, 5.545, 1.96], [0.0, 5.545, 1.96], [-7.841, 5.545, 1.96], [-3.921, 5.545, 1.96], [-5.881, 6.931, 1.96], [5.881, 6.931, 1.96], [-1.96, 6.931, 1.96], [1.96, 6.931, 1.96], [-1.96, 2.772, 3.921], [1.96, 8.317, 3.921], [1.96, 2.772, 3.921], [-1.96, 8.317, 3.921], [3.921, 4.158, 3.921], [0.0, 4.158, 3.921], [0.0, 9.703, 3.921], [-3.921, 4.158, 3.921], [-0.001, 5.559, 5.868], [-3.9, 5.541, 5.883], [3.918, 5.544, 5.884], [-0.018, -0.021, 5.896], [5.889, 6.929, 5.888], [1.962, 6.918, 5.855], [-5.883, 6.907, 5.891], [-1.971, 6.949, 5.901], [-3.901, 4.113, 7.807], [1.945, 8.319, 7.772], [-0.046, 9.677, 7.848], [0.022, 4.18, 7.836], [3.931, 4.204, 7.887], [-1.913, 2.746, 7.872], [-1.998, 8.276, 7.91], [1.982, 2.738, 7.891], [4.02, 5.767, 9.803], [-0.152, 5.635, 9.788], [2.006, 7.244, 9.894], [-5.893, 6.719, 9.856], [-3.932, 5.221, 9.929], [-1.772, 1.4, 9.903], [0.011, 10.822, 9.97], [-2.107, 7.008, 9.968], [1.957, 4.082, 10.642], [1.736, 9.498, 10.966], [-0.807, 3.381, 11.414], [4.385, 4.513, 12.06], [-3.688, 2.905, 12.146], [0.004, 7.315, 12.172], [-3.898, 6.86, 12.336], [1.053, 1.974, 12.34], [-5.979, 4.563, 13.252], [-1.756, 5.006, 13.23], [6.753, 5.778, 13.275], [2.67, 5.806, 13.402], [2.34, 3.472, 13.704], [-0.186, 3.173, 13.956], [-2.341, 8.723, 14.005], [2.386, 7.95, 14.357], [-0.086, 8.918, 14.356], [1.54, 1.234, 14.609], [0.724, 5.512, 14.65], [-3.938, 5.07, 14.711], [-1.428, 6.797, 14.932], [4.382, 6.865, 14.871], [3.983, 4.54, 15.254], [-3.969, 7.62, 15.454], [-1.512, 4.448, 15.564], [1.527, 10.08, 15.602], [-1.4, 2.076, 15.78], [0.935, 7.786, 16.178], [2.524, 6.022, 16.643], [1.204, 3.212, 16.701], [0.017, 0.455, 16.865], [-2.741, 6.002, 16.94], [-5.23, 6.098, 16.963], [5.127, 5.982, 16.98], [-1.566, 8.814, 17.015], [-0.166, 5.953, 17.044], [-4.045, 3.207, 17.06], [1.189, 9.734, 17.957], [-1.432, 4.165, 17.954], [3.676, 4.247, 17.846], [1.3, 7.404, 18.5], [-1.346, 1.9, 18.372], [-3.954, 7.528, 18.397], [-3.947, 5.229, 19.005], [1.317, 5.097, 18.825], [6.544, 5.196, 18.961], [3.886, 6.142, 19.884], [-6.553, 6.201, 19.873], [-1.327, 6.157, 19.899], [-2.679, 3.368, 19.949], [2.576, 3.383, 19.921], [-0.037, 8.914, 19.934], [2.569, 8.945, 19.931], [-0.039, 3.377, 19.88], [-2.655, 8.952, 19.91], [1.299, 7.154, 20.954], [-1.331, 1.585, 20.878], [-3.966, 7.139, 20.892], [1.258, 4.849, 21.358], [6.52, 4.854, 21.434], [-3.997, 4.845, 21.45], [3.841, 8.079, 21.936], [1.264, 2.564, 21.927], [-1.33, 8.106, 21.917], [3.932, 3.575, 22.872], [1.252, 9.195, 22.878], [-1.39, 3.545, 22.876], [5.207, 6.322, 22.908], [-5.287, 6.334, 22.95], [-0.084, 6.269, 22.846], [2.602, 6.261, 22.893], [-0.059, 0.805, 22.949], [-2.68, 6.329, 22.859]]}}, {"contact_face": "(10-10)", "contact_strains_percent": [6.9, 0.9], "area_angstrom2": 87.0, "formula": "Cu63Ge53Si52Y18", "electron_barrier_eV": 0.56, "hole_barrier_eV": 0.48, "interface_energy_J_per_m2": 0.27, "rough_electron_barriers_at_the_semiconductors_upper_and_lower_faces_from_the_field_in_its_middle_eV": [0.7, 0.42], "k_mesh": [4, 2, 1], "largest_force_eV_per_angstrom": 0.075, "relaxation_settled": true, "thickest_mixed_layer_angstrom": 2.6, "contact_atoms": 81, "contact_atoms_over_3.6_angstrom_from_the_semiconductors": 51, "structure_from_the_learned_potential": {"lattice_angstrom": [[3.921, 5.545, 0.0], [-11.762, 5.545, 0.0], [-5.118, 0.759, 40.065]], "species": ["Cu", "Cu", "Cu", "Cu", "Cu", "Cu", "Cu", "Cu", "Cu", "Cu", "Cu", "Cu", "Cu", "Cu", "Cu", "Cu", "Y", "Y", "Y", "Y", "Cu", "Cu", "Cu", "Cu", "Si", "Cu", "Ge", "Si", "Ge", "Si", "Ge", "Si", "Ge", "Y", "Si", "Ge", "Ge", "Si", "Ge", "Si", "Ge", "Si", "Si", "Si", "Ge", "Si", "Ge", "Si", "Ge", "Ge", "Si", "Si", "Si", "Si", "Ge", "Ge", "Ge", "Ge", "Si", "Si", "Si", "Si", "Ge", "Ge", "Ge", "Ge", "Si", "Si", "Si", "Si", "Ge", "Ge", "Ge", "Ge", "Si", "Si", "Si", "Si", "Ge", "Ge", "Ge", "Ge", "Si", "Si", "Si", "Si", "Ge", "Ge", "Ge", "Ge", "Si", "Si", "Si", "Si", "Ge", "Ge", "Ge", "Ge", "Si", "Si", "Si", "Si", "Ge", "Ge", "Ge", "Ge", "Ge", "Ge", "Si", "Si", "Si", "Ge", "Ge", "Si", "Si", "Ge", "Ge", "Si", "Ge", "Si", "Si", "Ge", "Y", "Ge", "Si", "Ge", "Ge", "Si", "Ge", "Y", "Ge", "Cu", "Y", "Y", "Si", "Y", "Cu", "Si", "Cu", "Cu", "Cu", "Cu", "Cu", "Cu", "Cu", "Cu", "Cu", "Cu", "Cu", "Cu", "Cu", "Cu", "Cu", "Cu", "Y", "Y", "Y", "Y", "Cu", "Cu", "Cu", "Cu", "Cu", "Cu", "Cu", "Cu", "Cu", "Cu", "Cu", "Cu", "Cu", "Cu", "Cu", "Cu", "Cu", "Cu", "Cu", "Cu", "Y", "Y", "Y", "Y", "Cu", "Cu", "Cu", "Cu"], "cartesian_positions_angstrom": [[-6.589, 9.661, -16.743], [0.333, 2.753, -16.676], [-0.662, 6.912, -16.662], [-5.545, 5.532, -16.644], [-4.788, 7.923, -15.957], [3.421, 5.776, -15.932], [-6.28, 3.123, -15.937], [-1.385, 4.465, -15.936], [-7.313, 7.215, -15.935], [-9.736, 6.491, -15.94], [1.03, 5.201, -15.902], [-3.824, 3.833, -15.888], [-2.178, 2.106, -15.281], [-8.026, 4.838, -15.265], [-9.12, 8.941, -15.237], [-3.095, 6.175, -15.198], [-6.468, 9.39, -14.003], [0.252, 2.224, -13.918], [-0.666, 7.085, -13.849], [-5.645, 5.427, -13.819], [-3.539, 8.271, -13.834], [-8.471, 6.923, -13.726], [-2.28, 4.28, -13.643], [1.95, 5.779, -13.602], [2.439, 3.58, -12.827], [-3.237, 6.292, -12.437], [-0.043, 4.572, -12.227], [-2.07, 2.294, -12.146], [-7.825, 10.958, -12.116], [-5.177, 7.749, -12.027], [-8.095, 4.6, -12.04], [-2.273, 8.494, -11.815], [-3.902, 3.972, -11.813], [-7.624, 8.5, -10.634], [-0.003, 5.529, -9.972], [-1.969, 6.939, -9.885], [-2.058, 1.49, -9.837], [-7.937, 5.545, -9.814], [-5.686, 6.692, -9.778], [-3.772, 5.315, -9.802], [-9.864, 7.089, -9.853], [-0.055, 0.238, -9.734], [-5.84, 8.278, -7.895], [-1.963, 8.276, -7.864], [-0.016, 4.2, -7.919], [-1.961, 2.784, -7.834], [-7.818, 4.146, -7.86], [1.95, 2.81, -7.833], [-7.826, 9.727, -7.838], [-3.914, 4.103, -7.761], [-7.847, 5.536, -5.895], [-3.936, 5.554, -5.868], [0.031, 0.02, -5.877], [-0.002, 5.537, -5.911], [-5.898, 6.932, -5.887], [-1.963, 6.921, -5.881], [-9.778, 6.952, -5.881], [-1.951, 1.374, -5.891], [-5.881, 8.317, -3.921], [-5.881, 2.772, -3.921], [1.96, 2.772, -3.921], [-1.96, 2.772, -3.921], [-7.841, 4.158, -3.921], [-3.921, 4.158, -3.921], [-7.841, 9.703, -3.921], [0.0, 4.158, -3.921], [-7.841, 5.545, -1.96], [-3.921, 5.545, -1.96], [0.0, 0.0, -1.96], [0.0, 5.545, -1.96], [-5.881, 6.931, -1.96], [-1.96, 6.931, -1.96], [-9.802, 6.931, -1.96], [-1.96, 1.386, -1.96], [-5.881, 8.317, 0.0], [-5.881, 2.772, 0.0], [1.96, 2.772, 0.0], [-1.96, 2.772, 0.0], [-7.841, 4.158, 0.0], [-3.921, 4.158, 0.0], [-7.841, 9.703, 0.0], [0.0, 4.158, 0.0], [-7.841, 5.545, 1.96], [-3.921, 5.545, 1.96], [0.0, 0.0, 1.96], [0.0, 5.545, 1.96], [-5.881, 6.931, 1.96], [-1.96, 6.931, 1.96], [-9.802, 6.931, 1.96], [-1.96, 1.386, 1.96], [-5.881, 8.317, 3.921], [-5.881, 2.772, 3.921], [1.96, 2.772, 3.921], [-1.96, 2.772, 3.921], [-7.841, 4.158, 3.921], [-3.921, 4.158, 3.921], [-7.841, 9.703, 3.921], [0.0, 4.158, 3.921], [-7.839, 5.543, 5.903], [-3.901, 5.534, 5.91], [-0.017, -0.008, 5.877], [-0.022, 5.546, 5.881], [-5.86, 6.923, 5.898], [-1.966, 6.961, 5.896], [-9.808, 6.908, 5.858], [-1.98, 1.379, 5.885], [-0.036, 4.096, 7.796], [-7.847, 9.662, 7.813], [-5.872, 2.847, 7.845], [-9.828, 8.3, 7.794], [-5.862, 8.323, 7.866], [-3.879, 4.181, 7.91], [-7.849, 4.21, 7.915], [-1.971, 2.686, 7.902], [-0.027, 5.563, 9.678], [-1.943, 6.964, 9.753], [-9.919, 6.962, 9.772], [-7.877, 10.993, 9.794], [-5.874, 6.97, 9.856], [-3.911, 5.563, 9.926], [-7.919, 5.629, 9.908], [-1.955, 1.324, 9.926], [-2.308, 3.704, 11.505], [-5.138, 2.743, 11.685], [1.772, 2.934, 11.67], [-7.757, 9.563, 11.733], [0.336, 4.815, 11.978], [-5.759, 8.193, 12.008], [-8.17, 4.638, 12.064], [-5.306, 5.397, 12.662], [-0.092, 7.091, 13.539], [-6.259, 9.967, 13.606], [-8.373, 7.152, 13.653], [2.565, 5.594, 13.72], [0.472, 2.559, 13.737], [-3.25, 8.118, 13.761], [-1.991, 2.89, 14.135], [-2.779, 5.121, 14.122], [-0.326, 4.72, 14.576], [-5.862, 7.692, 14.915], [-4.57, 3.577, 14.965], [-10.642, 6.263, 15.167], [-6.496, 5.214, 15.629], [1.79, 3.266, 15.657], [-7.497, 9.411, 15.724], [-1.591, 6.647, 15.679], [-8.951, 4.534, 15.732], [-4.182, 6.027, 15.734], [-3.124, 1.558, 15.886], [-0.523, 2.372, 15.993], [-2.358, 4.161, 16.346], [-8.238, 6.961, 16.444], [2.648, 5.568, 16.575], [-3.336, 8.384, 16.518], [-10.617, 6.26, 17.951], [0.095, 4.849, 17.742], [-4.782, 3.479, 17.782], [-5.783, 7.657, 17.762], [-8.747, 9.007, 17.824], [-1.915, 2.117, 17.901], [-2.838, 6.261, 17.794], [-7.72, 4.911, 17.822], [2.518, 5.558, 19.21], [-2.342, 4.208, 19.153], [-3.326, 8.356, 19.185], [-8.17, 6.98, 19.212], [-8.942, 4.545, 19.948], [1.822, 3.145, 19.947], [-3.107, 1.758, 19.975], [-4.067, 5.927, 19.904], [-7.489, 9.4, 19.927], [-0.642, 2.451, 19.959], [-1.626, 6.608, 19.914], [-6.5, 5.233, 19.923], [-10.672, 6.27, 20.729], [0.09, 4.882, 20.62], [-4.824, 3.495, 20.634], [-5.774, 7.666, 20.633], [-8.207, 6.961, 22.042], [2.549, 5.55, 22.018], [-2.375, 4.174, 21.983], [-3.324, 8.31, 22.019], [-6.25, 9.737, 22.045], [0.59, 2.808, 22.04], [-0.441, 6.963, 22.042], [-5.281, 5.588, 22.026]]}, "structure_relaxed_in_r2scan": {"lattice_angstrom": [[3.921, 5.545, 0.0], [-11.762, 5.545, 0.0], [-5.14, 0.766, 40.048]], "species": ["Cu", "Cu", "Cu", "Cu", "Cu", "Cu", "Cu", "Cu", "Cu", "Cu", "Cu", "Cu", "Cu", "Cu", "Cu", "Cu", "Y", "Y", "Y", "Y", "Cu", "Cu", "Cu", "Cu", "Si", "Cu", "Ge", "Si", "Ge", "Si", "Ge", "Si", "Ge", "Y", "Si", "Ge", "Ge", "Si", "Ge", "Si", "Ge", "Si", "Si", "Si", "Ge", "Si", "Ge", "Si", "Ge", "Ge", "Si", "Si", "Si", "Si", "Ge", "Ge", "Ge", "Ge", "Si", "Si", "Si", "Si", "Ge", "Ge", "Ge", "Ge", "Si", "Si", "Si", "Si", "Ge", "Ge", "Ge", "Ge", "Si", "Si", "Si", "Si", "Ge", "Ge", "Ge", "Ge", "Si", "Si", "Si", "Si", "Ge", "Ge", "Ge", "Ge", "Si", "Si", "Si", "Si", "Ge", "Ge", "Ge", "Ge", "Si", "Si", "Si", "Si", "Ge", "Ge", "Ge", "Ge", "Ge", "Ge", "Si", "Si", "Si", "Ge", "Ge", "Si", "Si", "Ge", "Ge", "Si", "Ge", "Si", "Si", "Ge", "Y", "Ge", "Si", "Ge", "Ge", "Si", "Ge", "Y", "Ge", "Cu", "Y", "Y", "Si", "Y", "Cu", "Si", "Cu", "Cu", "Cu", "Cu", "Cu", "Cu", "Cu", "Cu", "Cu", "Cu", "Cu", "Cu", "Cu", "Cu", "Cu", "Cu", "Y", "Y", "Y", "Y", "Cu", "Cu", "Cu", "Cu", "Cu", "Cu", "Cu", "Cu", "Cu", "Cu", "Cu", "Cu", "Cu", "Cu", "Cu", "Cu", "Cu", "Cu", "Cu", "Cu", "Y", "Y", "Y", "Y", "Cu", "Cu", "Cu", "Cu"], "cartesian_positions_angstrom": [[-6.599, 9.671, -16.746], [0.348, 2.777, -16.672], [-0.674, 6.924, -16.672], [-5.53, 5.558, -16.652], [-4.786, 7.938, -15.972], [3.434, 5.799, -15.947], [-6.265, 3.14, -15.95], [-1.373, 4.473, -15.931], [-7.305, 7.225, -15.947], [-9.74, 6.495, -15.943], [1.047, 5.24, -15.918], [-3.824, 3.843, -15.882], [-2.174, 2.128, -15.283], [-8.026, 4.851, -15.295], [-9.12, 8.983, -15.238], [-3.101, 6.189, -15.223], [-6.431, 9.388, -14.024], [0.248, 2.237, -13.922], [-0.646, 7.084, -13.884], [-5.703, 5.444, -13.837], [-3.526, 8.291, -13.879], [-8.512, 6.985, -13.772], [-2.297, 4.295, -13.654], [1.971, 5.84, -13.581], [2.398, 3.635, -12.832], [-3.29, 6.294, -12.508], [-0.023, 4.598, -12.233], [-2.073, 2.335, -12.141], [-7.784, 10.958, -12.135], [-5.176, 7.722, -12.006], [-8.058, 4.505, -11.956], [-2.274, 8.438, -11.809], [-3.934, 3.989, -11.798], [-7.669, 8.481, -10.66], [-0.006, 5.523, -9.949], [-1.985, 6.92, -9.859], [-2.059, 1.492, -9.836], [-7.946, 5.528, -9.757], [-5.721, 6.693, -9.729], [-3.8, 5.313, -9.769], [-9.866, 7.054, -9.841], [-0.054, 0.215, -9.746], [-5.846, 8.275, -7.857], [-1.956, 8.264, -7.841], [-0.014, 4.186, -7.909], [-1.962, 2.777, -7.824], [-7.813, 4.126, -7.831], [1.949, 2.793, -7.835], [-7.833, 9.721, -7.846], [-3.916, 4.098, -7.743], [-7.846, 5.534, -5.886], [-3.933, 5.55, -5.858], [0.029, 0.017, -5.876], [-0.0, 5.529, -5.908], [-5.896, 6.929, -5.871], [-1.959, 6.914, -5.87], [-9.78, 6.956, -5.882], [-1.95, 1.372, -5.89], [-5.881, 8.317, -3.921], [-5.881, 2.772, -3.921], [1.96, 2.772, -3.921], [-1.96, 2.772, -3.921], [-7.841, 4.158, -3.921], [-3.921, 4.158, -3.921], [-7.841, 9.703, -3.921], [0.0, 4.158, -3.921], [-7.841, 5.545, -1.96], [-3.921, 5.545, -1.96], [0.0, 0.0, -1.96], [0.0, 5.545, -1.96], [-5.881, 6.931, -1.96], [-1.96, 6.931, -1.96], [-9.802, 6.931, -1.96], [-1.96, 1.386, -1.96], [-5.881, 8.317, 0.0], [-5.881, 2.772, 0.0], [1.96, 2.772, 0.0], [-1.96, 2.772, 0.0], [-7.841, 4.158, 0.0], [-3.921, 4.158, 0.0], [-7.841, 9.703, 0.0], [0.0, 4.158, 0.0], [-7.841, 5.545, 1.96], [-3.921, 5.545, 1.96], [0.0, 0.0, 1.96], [0.0, 5.545, 1.96], [-5.881, 6.931, 1.96], [-1.96, 6.931, 1.96], [-9.802, 6.931, 1.96], [-1.96, 1.386, 1.96], [-5.881, 8.317, 3.921], [-5.881, 2.772, 3.921], [1.96, 2.772, 3.921], [-1.96, 2.772, 3.921], [-7.841, 4.158, 3.921], [-3.921, 4.158, 3.921], [-7.841, 9.703, 3.921], [0.0, 4.158, 3.921], [-7.841, 5.542, 5.901], [-3.896, 5.537, 5.903], [-0.011, -0.006, 5.872], [-0.019, 5.553, 5.876], [-5.861, 6.92, 5.897], [-1.964, 6.966, 5.899], [-9.806, 6.914, 5.858], [-1.973, 1.383, 5.875], [-0.029, 4.115, 7.799], [-7.846, 9.67, 7.808], [-5.861, 2.839, 7.857], [-9.827, 8.313, 7.789], [-5.87, 8.324, 7.854], [-3.875, 4.19, 7.904], [-7.845, 4.197, 7.905], [-1.959, 2.7, 7.869], [-0.004, 5.604, 9.671], [-1.957, 6.973, 9.777], [-9.91, 6.962, 9.753], [-7.877, 11.009, 9.774], [-5.869, 6.959, 9.841], [-3.905, 5.567, 9.91], [-7.919, 5.618, 9.883], [-1.937, 1.377, 9.922], [-2.288, 3.759, 11.512], [-5.032, 2.701, 11.718], [1.779, 2.907, 11.664], [-7.752, 9.567, 11.717], [0.418, 4.824, 11.94], [-5.764, 8.197, 11.992], [-8.177, 4.626, 12.062], [-5.337, 5.382, 12.636], [-0.048, 7.014, 13.543], [-6.255, 9.976, 13.599], [-8.361, 7.18, 13.646], [2.607, 5.548, 13.766], [0.494, 2.552, 13.747], [-3.236, 8.056, 13.7], [-1.974, 2.856, 14.142], [-2.824, 5.059, 14.15], [-0.332, 4.688, 14.595], [-5.847, 7.706, 14.904], [-4.627, 3.552, 15.012], [-10.62, 6.267, 15.169], [-6.516, 5.226, 15.626], [1.795, 3.282, 15.651], [-7.5, 9.416, 15.714], [-1.613, 6.628, 15.665], [-8.95, 4.522, 15.727], [-4.199, 6.023, 15.741], [-3.143, 1.528, 15.882], [-0.501, 2.375, 16.001], [-2.375, 4.144, 16.357], [-8.247, 6.958, 16.427], [2.653, 5.588, 16.589], [-3.309, 8.384, 16.477], [-10.614, 6.246, 17.941], [0.101, 4.797, 17.755], [-4.8, 3.5, 17.816], [-5.779, 7.667, 17.733], [-8.742, 9.005, 17.809], [-1.931, 2.124, 17.878], [-2.85, 6.264, 17.784], [-7.725, 4.905, 17.812], [2.498, 5.567, 19.202], [-2.342, 4.227, 19.137], [-3.344, 8.356, 19.185], [-8.164, 6.989, 19.198], [-8.952, 4.552, 19.928], [1.818, 3.146, 19.928], [-3.106, 1.771, 19.964], [-4.081, 5.936, 19.892], [-7.492, 9.41, 19.904], [-0.654, 2.446, 19.934], [-1.634, 6.613, 19.904], [-6.504, 5.242, 19.911], [-10.681, 6.28, 20.707], [0.083, 4.905, 20.593], [-4.85, 3.5, 20.627], [-5.774, 7.684, 20.598], [-8.204, 6.941, 22.014], [2.546, 5.518, 21.985], [-2.375, 4.123, 21.946], [-3.335, 8.304, 22.017], [-6.256, 9.754, 22.03], [0.569, 2.819, 22.009], [-0.439, 6.982, 22.021], [-5.291, 5.595, 22.018]]}}], "notes_on_the_results": {"notes": ["in all of its cells the two crystals have mixed, so the interface isn't abrupt: the barrier there is that of the mixed layer found, and not of the contact's own crystal and face, and the interface energy includes the heat of that reaction, as far as this thin cell and short search let it go", "the search could add or remove atoms at the chemical potentials given, as if from a reservoir, and the interface energy includes what that gained; had the two crystals been their only source, with pure elements left over, the same cells would give 0.51 J/m², or less if those elements reacted in turn"]}, "run_times": ["structure search with the learned potential PET-MAD, 3 runs (179 to 191 atoms): 525 to 1,110 s each on 16 vCPUs (AMD EPYC, Intel Xeon).", "r²SCAN relaxation in our DFT code, 3 runs (179 to 191 atoms): 215 to 386 s each on 16 vCPUs (AMD EPYC).", "r²SCAN single point in our DFT code (179 atoms): 867 s on 60 vCPUs (AMD EPYC).", "r²SCAN single point in our DFT code, 2 runs (186 to 191 atoms): 140 to 243 s each on 60 vCPUs (Intel Xeon)."]}